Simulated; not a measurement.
{"guest": "Nb", "face": "Pd(111)", "about": "Nb in place of Pd, from the face inwards. That bears on whether it gathers at the face of a growing film of Pd, or is buried in it.", "method": "Plane-wave PAW DFT in VASP 6.6.1, with its usual datasets at 450 eV. rev-vdW-DF2 made the structures, from the proposals of the learned potential PET-MAD. RPBE, BEEF-vdW and r²SCAN+rVV10 are single points on those, with all lengths scaled to each one's own lattice. The face is an ideal one, in a small cell with no other defect, and energies are electronic unless they say otherwise. The slab is Pd54, 11.3 Å thick with its lowest 18 atoms held, in a cell of 0.60 nm² by 24.8 Å. Its k-mesh is 3×3 for structures and 4×4 shifted for energies, which are extrapolated from a Gaussian smearing of 0.2 eV, and have a dipole correction. The slab's runs have no spin, and each state was tested for a magnet from one start in rev-vdW-DF2. Against rev-vdW-DF2's, lengths are +1.8% in RPBE, +1.8% in BEEF-vdW, -0.3% in r²SCAN+rVV10. The guest is counted from solid Nb, and the atom that it replaces from solid Pd.", "search": "One Pd atom was replaced in each of 3 of its planes. At each site, PET-MAD relaxed 32 starts up to 1.5 Å off the site, and DFT the lowest one or two that stayed within 2.4 Å of it and left the other atoms on theirs. Any structure in which whole planes of the film had slid was set aside, even if lower, since these values are for the unfaulted film. The guest may be lower between the atoms, on top of the face, or where a neighbour has filled the site, none of which is sought here, and nor is any barrier.", "known_errors": ["Our check against measurements, mostly quoted ones, had only lone atoms in pure metals, with no halogen and only two on a lattice site. It added the interstitials' zero-point energies. For the deepest H's energy against the enthalpy of solution in the bulk, in 14 cases (H), rev-vdW-DF2 was off by a mean 0.11 eV (24% of their mean size), and by 21% in the changes between them, which met our mark. The first figure is 42% in RPBE, 52% in BEEF-vdW and 23% in r²SCAN+rVV10. For the face's state against the deepest, beside the enthalpy of segregation, in 15 cases (C, S, Si and H), rev-vdW-DF2 was off by a mean 0.29 eV (23% of their mean size), and by 56% in the changes between them, which missed our mark. The first figure is 25% in RPBE, 25% in BEEF-vdW and 30% in r²SCAN+rVV10. Those on a lattice site were off by 0.70 eV (50%) and 0.75 eV (79%), against measurements that we had marked beforehand as weak.", "In random samples, the differences between a case's states and tops moved by a mean 0.01 eV (1% of their mean size) and at most 0.10 eV, in 174 cases, with two more k-points each way in rev-vdW-DF2. Lone atoms' formation energies then moved by a mean 0.01 eV (1% of their mean size) and at most 0.14 eV, in 171 cases. The Bader charges' grid wasn't tested.", "Our DFT code, a second code with its own datasets, differed on the energies between states and tops by a mean 0.02 eV (1% of their mean size) and at most 0.14 eV, in 122 cases, and in r²SCAN+rVV10 by a mean 0.02 eV (1% of their mean size) and at most 0.15 eV, in 122 cases. It didn't repeat the formation energies.", "On lattice sites, a larger slab moved those differences in rev-vdW-DF2 by a mean 0.11 eV (13% of their mean size) and at most 0.53 eV, in 18 cases, and the formation energies by a mean 0.09 eV (5% of their mean size) and at most 0.59 eV, in 20 cases.", "Between the atoms, a larger slab moved those differences in rev-vdW-DF2 by a mean 0.08 eV (4% of their mean size) and at most 0.37 eV, in 9 cases, and the formation energies by a mean 0.05 eV (4% of their mean size) and at most 0.20 eV, in 9 cases.", "With three times the starts, on the same potential, 1 of 119 states and 1 of 15 tops were new or over 0.05 eV lower."], "sites": [{"site_under_the_outermost_atoms_Å": 0.0, "the_guest_lies": "in the site", "formation_energy_eV": {"rev-vdW-DF2": -2.08, "RPBE": -1.92, "BEEF-vdW": -1.84, "r²SCAN+rVV10": -2.18, "range": "0.34 eV, 17% of their mean size", "signs": "agree"}, "energy_over_that_at_4.5_Å_eV": {"rev-vdW-DF2": 0.81, "RPBE": 0.83, "BEEF-vdW": 0.83, "r²SCAN+rVV10": 0.8, "range": "0.03 eV, 4% of their mean size", "signs": "agree"}, "in_rev-vdW-DF2": {"move_off_the_site_Å": 0.21, "height_over_the_clean_face's_outermost_atoms_Å": -0.21, "nearest_neighbours_Å": {"Pd": [2.58, 2.58, 2.58, 2.73, 2.73, 2.73, 2.73, 2.73, 2.73]}, "bader_charge_e": 1.42, "largest_move_of_a_film_atom_Å": 0.07, "it_and_its_neighbours_Å": "Nb 0.00 0.00 -0.21; Pd 1.38 0.80 -2.24; Pd 0.00 -1.60 -2.24; Pd -1.38 0.80 -2.24; Pd 2.71 0.00 0.04; Pd 1.35 2.35 0.04; Pd 1.36 -2.35 0.04; Pd -1.35 2.35 0.04; Pd -1.36 -2.35 0.04; Pd -2.72 0.00 0.04"}}, {"site_under_the_outermost_atoms_Å": 2.3, "the_guest_lies": "in the site", "formation_energy_eV": {"rev-vdW-DF2": -3.16, "RPBE": -3.01, "BEEF-vdW": -2.91, "r²SCAN+rVV10": -3.28, "range": "0.37 eV, 12% of their mean size", "signs": "agree"}, "energy_over_that_at_4.5_Å_eV": {"rev-vdW-DF2": -0.28, "RPBE": -0.26, "BEEF-vdW": -0.24, "r²SCAN+rVV10": -0.29, "range": "0.05 eV, 19% of their mean size", "signs": "agree"}, "in_rev-vdW-DF2": {"move_off_the_site_Å": 0.09, "height_over_the_clean_face's_outermost_atoms_Å": -2.18, "nearest_neighbours_Å": {"Pd": [2.7, 2.7, 2.7, 2.73, 2.73, 2.73, 2.73, 2.73, 2.73, 2.78, 2.79, 2.79]}, "bader_charge_e": 1.52, "largest_move_of_a_film_atom_Å": 0.04, "it_and_its_neighbours_Å": "Nb 0.00 0.00 -2.18; Pd 0.00 1.58 0.01; Pd 1.37 -0.79 0.01; Pd -1.37 -0.79 0.01; Pd -2.73 0.00 -2.25; Pd 2.73 0.00 -2.25; Pd 1.37 -2.36 -2.25; Pd 1.36 2.37 -2.25; Pd -1.37 -2.36 -2.25; Pd -1.36 2.37 -2.25; Pd 0.00 -1.57 -4.47; Pd 1.36 0.79 -4.47; Pd -1.36 0.79 -4.47"}}, {"site_under_the_outermost_atoms_Å": 4.5, "the_guest_lies": "in the site", "formation_energy_eV": {"rev-vdW-DF2": -2.88, "RPBE": -2.75, "BEEF-vdW": -2.67, "r²SCAN+rVV10": -2.99, "range": "0.32 eV, 11% of their mean size", "signs": "agree"}, "in_rev-vdW-DF2": {"move_off_the_site_Å": 0.03, "height_over_the_clean_face's_outermost_atoms_Å": -4.48, "nearest_neighbours_Å": {"Pd": [2.71, 2.71, 2.71, 2.74, 2.74, 2.74, 2.74, 2.74, 2.74, 2.75, 2.75, 2.75]}, "bader_charge_e": 1.5, "largest_move_of_a_film_atom_Å": 0.03, "it_and_its_neighbours_Å": "Nb 0.00 0.00 -4.48; Pd 0.00 1.59 -2.28; Pd 1.37 -0.79 -2.28; Pd -1.37 -0.79 -2.28; Pd 2.74 0.00 -4.50; Pd 1.37 -2.37 -4.50; Pd -2.74 0.00 -4.50; Pd -1.37 -2.37 -4.50; Pd -1.37 2.37 -4.50; Pd 1.37 2.37 -4.50; Pd 0.00 -1.58 -6.73; Pd 1.37 0.79 -6.73; Pd -1.37 0.79 -6.73"}}], "run_times": ["rev-vdW-DF2 single points on a crystal at several volumes in VASP, 2 runs (1 atoms): 374 to 382 s each on 16 vCPUs (AMD EPYC).", "RPBE single points on a crystal at several volumes in VASP, 2 runs (1 atoms): 25 s each on 16 vCPUs (AMD EPYC, Intel Xeon).", "BEEF-vdW single points on a crystal at several volumes in VASP, 2 runs (1 atoms): 225 to 380 s each on 16 vCPUs (AMD EPYC, Intel Xeon).", "r²SCAN+rVV10 single points on a crystal at several volumes in VASP, 2 runs (1 atoms): 84 to 96 s each on 16 vCPUs (AMD EPYC).", "a search with the learned potential PET-MAD, 4 runs (54 atoms): 36 to 57 s each on 16 vCPUs (AMD EPYC).", "rev-vdW-DF2 relaxation of a slab in VASP, with the learned potential PET-MAD choosing the steps, 5 runs (54 atoms): 618 to 921 s each on 16 vCPUs (AMD EPYC, Intel Xeon).", "rev-vdW-DF2 single point on a slab in VASP, with Bader's charges by critic2, 4 runs (54 atoms): 663 to 961 s each on 16 vCPUs (AMD EPYC, Intel Xeon).", "RPBE, BEEF-vdW and r²SCAN+rVV10 single points on a slab in VASP, 4 runs (54 atoms): 1,892 to 5,157 s each on 16 vCPUs (AMD EPYC, Intel Xeon).", "rev-vdW-DF2 test for spin in VASP, 4 runs (54 atoms): 1,546 to 2,157 s each on 16 vCPUs (AMD EPYC, Intel Xeon)."]}